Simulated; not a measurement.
{"formula": "Li5YO4", "space_group": "P2/m", "property": "refractive index and optical absorption", "method": {"name": "r²SCAN by independent particles, moved to HSE06's gap, without excitons, local fields, phonons or spin–orbit coupling", "program": "dft", "known_error": "In our tests on 54 crystals with direct gaps over 1.2 eV, it missed the refractive index measured below the gap by 3% on average, while Abbe numbers were about a quarter too high, and absorption near the edge was often only half the measured."}, "notes": ["The remaining notes are on the crystal's structure and ground state.", "The gap in r²SCAN is typically 20 to 30% too narrow, by our tests."], "structure": {"cell": {"a": 5.322, "b": 3.307, "c": 5.525, "beta": 91.37}, "sites": [["Li", "1a", 0, 0, 0], ["Li", "2m", 0.3945, 0, 0.6884], ["Li", "2n", 0.3572, 0.5, 0.144], ["Y", "1f", 0, 0.5, 0.5], ["O", "2m", 0.2364, 0, 0.3296], ["O", "2n", 0.2685, 0.5, 0.8181]], "relaxed_in": "r²SCAN", "starting_structure": "a calculated one from the Open Quantum Materials Database"}, "values": {"refractive_index_at_long_wavelengths": 1.74, "electronic_permittivity": 3.01, "refractive_index_at_589_nm": 1.76, "refractive_index_at_589_nm_by_polarisation": {"at 25° from c": 1.75, "along b": 1.76, "at 27° from a": 1.77}, "birefringence_at_long_wavelengths": 0.021, "birefringence_at_589_nm": 0.022, "abbe_number": 49, "onset_of_direct_absorption_at_1_per_μm_eV": 6.35, "onset_above_band_gap_eV": 0.41, "onset_of_direct_absorption_at_10_per_μm_eV": 7.09, "direct_absorption_at_589_nm_per_μm": 0, "efficiency_of_an_ideal_solar_cell_0.5_μm_thick_by_direct_absorption_percent": 0.0}, "ground_state": {"method": "r²SCAN", "program": "dft", "energy_above_hull_meV_per_atom": 39, "magnetic_order": "none"}, "notes_on_the_results": {"notes": ["Every transition is moved up by 1.07 eV, which makes the least direct gap 5.94 eV, as in HSE06. That is also its band gap.", "The transition across r²SCAN's least direct gap, at Γ, is weak: its Kane energy 2|p|²/m is 0.07 eV, as a mean over polarisations. The first transition at that point whose mean Kane energy is 1 eV or more lies 1.02 eV higher.", "Direct absorption that is under 1 per μm, but can still matter in a thick piece, begins at the least direct gap of 5.94 eV.", "Some polarisation reaches 1 per μm at 6.15 eV, and at 6.68 eV all of them do, a spread of 0.53 eV. The first polarisation lies along b and the last at 15° from c, 90° apart.", "Up to 13 eV, the mean ε₂, smoothed by 0.1 eV, has peaks of 4.6 at 9.2 eV, 3.5 at 10.5 eV and 3.9 at 12.5 eV.", "The onsets share the error of HSE06's gap. In our tests on crystals other than halides to which it gave 4 to 6 eV, HSE06 missed 14 measured band gaps by 0.4 eV on average, nearly always too narrow, and 28 edges of absorption by as much, either way."]}, "run_times": {"this_property": ["HSE06 single point with band energies (10 atoms, 54 k-points, bands at 4 k-points): 8 s on 16 vCPUs (AMD EPYC).", "r²SCAN single point with independent-particle optics (10 atoms, 168 k-points, 84-point k-mesh for the optics, 55 bands, k·p interpolation between the k-points): 24 s on 4 vCPUs (Intel Xeon).", "r²SCAN single point with independent-particle optics (10 atoms, 168 k-points, 1 k-point for the optics, 22 empty bands): 9 s on 4 vCPUs (Intel Xeon).", "Together these used 4.3 vCPU-minutes."]}}